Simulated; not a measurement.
{"formula": "Li2NiGe3O8", "space_group": "P4_332", "property": "dielectric response", "method": {"name": "r²SCAN+U (U = 2.4 eV on Ni) finite displacements for the vibrations and the Born charges, by forces and Berry phases, and HSE06 perturbation theory for the electronic permittivity, at 0 K, in its magnetic order", "program": "dft", "known_error": "In our tests of this method on magnetic insulators in which HSE06 gave a value, most of them with a U, the electronic permittivity was typically 5% from the measured one (12 crystals, whose mean errors reached 10%), and the static one typically 7% (15, many measured at room temperature, whose mean errors reached 21%)."}, "notes": ["The indices and the reflectance, at normal incidence, hold well below the gap and above the vibrations, and the polarisability is by Clausius and Mossotti's relation.", "Tensors have x along a and y in the plane of a and b, and a Born tensor is that of the atom at its site's listed position, with a row for each direction of the field. An element's sites are numbered in the structure's order.", "The listed frequencies are harmonic, at Γ and transverse, with each degenerate set given once. Stability away from Γ wasn't calculated.", "The remaining notes are on the crystal's structure and ground state.", "In our tests on oxides of divalent Mn or Ni, the gap in r²SCAN with a U was mostly too narrow, by up to 1.8 eV.", "r²SCAN+U can choose the wrong magnetic order, or give one to a crystal that really has none."], "caution": "Some of these results are doubtful; see the notes after them.", "structure": {"cell": {"a": 8.189}, "sites": [["Li", "8c", 0.5034, 0.5034, 0.5034], ["Ni", "4a", 0.125, 0.125, 0.125], ["Ge", "12d", 0.125, 0.6222, 0.6278], ["O", "8c", 0.3659, 0.3659, 0.3659], ["O", "24e", 0.1, 0.8731, 0.1063]], "relaxed_in": "r²SCAN+U (U = 2.4 eV on Ni)", "starting_structure": "a measured one from the Crystallography Open Database"}, "values": {"static_permittivity": 8.42, "electronic_permittivity": 3.33, "ionic_permittivity": 5.09, "refractive_index": 1.82, "principal_refractive_indices": [1.824, 1.824, 1.824], "birefringence": 0.0, "reflectance_below_the_gap": 0.085, "electronic_polarisability_Å3_per_formula_unit": 14.3, "static_permittivity_tensor": [[8.42, 0, 0], [0, 8.42, 0], [0, 0, 8.42]], "electronic_permittivity_tensor": [[3.33, 0, 0], [0, 3.33, 0], [0, 0, 3.33]], "born_charges_e": [{"site": "Li", "mean": 1.14, "tensor": [[1.14, -0.03, 0], [0, 1.14, -0.03], [-0.03, 0, 1.14]]}, {"site": "Ni", "mean": 1.8, "tensor": [[1.8, 0.51, 0.51], [0.51, 1.8, 0.51], [0.51, 0.51, 1.8]]}, {"site": "Ge", "mean": 3.58, "tensor": [[3.54, 0.62, 0.62], [0.7, 3.59, 0.8], [0.7, 0.8, 3.59]]}, {"site": "O1", "mean": -1.91, "tensor": [[-1.91, 0.15, 0.13], [0.13, -1.91, 0.15], [0.15, 0.13, -1.91]]}, {"site": "O2", "mean": -1.83, "tensor": [[-1.91, -0.08, 0.25], [-0.01, -1.69, -0.04], [0.21, -0.06, -1.89]]}], "infrared_active_frequencies_cm-1": [123, 207, 216, 261, 276, 327, 350, 372, 385, 405, 413, 447, 449, 463, 517, 553, 576, 604, 634, 639, 704], "permittivity_that_each_adds": [0.01, 0.0, 0.0, 0.1, 0.34, 0.0, 0.01, 0.17, 0.21, 0.02, 2.23, 0.46, 0.32, 0.23, 0.1, 0.57, 0.31, 0.0, 0.0, 0.01, 0.0], "other_optical_frequencies_cm-1": [118, 129, 152, 166, 176, 182, 200, 204, 241, 264, 270, 344, 346, 361, 366, 388, 395, 399, 404, 407, 411, 421, 425, 432, 445, 453, 463, 469, 477, 489, 509, 528, 536, 544, 551, 580, 592, 593, 597, 601, 617, 635, 662, 663, 667, 689, 695, 698], "highest_polar_longitudinal_frequency_cm-1": 729}, "ground_state": {"method": "r²SCAN+U", "program": "dft", "energy_above_hull_meV_per_atom": 0, "magnetic_order": "ferromagnetic", "kind_of_order_is_decided_in_this_method": false}, "notes_on_the_results": {"notes": ["Those differ slightly, which adds to the error of any difference between the runs, and can by itself fail a check.", "Perturbation theory here doesn't take r²SCAN with spin, so the electronic permittivity is HSE06's, on the same structure. The field's k-mesh was a little too coarse. So HSE06's response is corrected by half of the change that PBEsol+U shows from that mesh to a converged one, since HSE06's electronic permittivity changed by about that share in our tests. Uncorrected, the mean electronic permittivity is 3.30.", "Of the 5.09 that the ions add to the mean permittivity, 2.23 comes from the vibration at 413 cm⁻¹ (kinetic energy 62% O and 30% Li), 0.57 from that at 553 cm⁻¹ (85% O and 11% Ge) and 0.46 from that at 447 cm⁻¹ (63% O, 20% Li and 15% Ge). The lowest vibration that adds 0.1 or more is at 261 cm⁻¹ (64% Ge, 22% Ni and 12% O), and adds 0.10. The polar vibrations' mean frequency, weighted by what each adds and taken over inverse squares, is 411 cm⁻¹.", "The lowest optical vibration's kinetic energy is 54% Ge, 25% Ni and 21% O, and the highest one's 90% O.", "The structure's symmetry forbids piezoelectricity.", "For comparison, the crystal was relaxed again and calculated wholly in PBEsol, with a U of 6.2 eV on Ni. Its volume there is 0.7% larger. Its gap on the k-mesh is then 3.20 eV. That gives a mean electronic permittivity of 3.68 and a static one of 9.01, with the lowest vibration at 114 cm⁻¹. That relaxation, and any run in PBEsol with phonons or Berry phases, count in this record's times, but not in its values.", "The remaining notes are on the crystal's structure and ground state.", "The magnetic order is undecided, since the lowest states are too close to rank with confidence.", "The gap depends on the order: in r²SCAN+U and on the same k-points, another state, with opposed spins and no net moment, has a gap that is 0.05 eV wider."]}, "run_times": {"this_property": ["r²SCAN+U finite-difference Γ-point phonons with their ground state (56 atoms, 3×3×3 k-mesh, spin-polarised): 8.6 min on 16 vCPUs (AMD EPYC).", "r²SCAN+U single point with Berry-phase polarisation, 15 runs (56 atoms, 3×3×3 k-mesh, spin-polarised): 30 to 74 s each on 16 vCPUs, summing to 12 min.", "HSE06 single point (56 atoms, 4 k-points, spin-polarised): 22 s on 16 vCPUs (AMD EPYC).", "HSE06 DFPT permittivity and Born charges with their ground state (56 atoms, 4 k-points, spin-polarised): 7.1 min on 32 vCPUs (AMD EPYC).", "PBEsol+U single point (56 atoms, 3×3×3 k-mesh, spin-polarised): 37 s on 4 vCPUs (Intel Xeon).", "PBEsol+U single point, 2 runs (56 atoms, 5×5×5 k-mesh, spin-polarised): 20 to 22 s each on 16 vCPUs (AMD EPYC).", "PBEsol+U single point with band energies, 4 runs (56 atoms, 5×5×5 k-mesh, spin-polarised): from 28 s (bands at 15 k-points) to 42 s (bands at 26 k-points) on 16 vCPUs (AMD EPYC), summing to 2.4 min.", "PBEsol+U DFPT permittivity and Born charges with their ground state (56 atoms, 4 k-points, spin-polarised): 2.9 min on 16 vCPUs (Intel Xeon).", "PBEsol+U DFPT permittivity and Born charges with their ground state (56 atoms, 3×3×3 k-mesh, further k-points of its own for the field's response, spin-polarised): 70 s on 16 vCPUs (AMD EPYC).", "PBEsol+U relaxation (56 atoms, 3×3×3 k-mesh, spin-polarised, 5 steps): 18 s on 16 vCPUs (AMD EPYC).", "PBEsol+U DFPT Γ-point phonons, permittivity and Born charges with their ground state (56 atoms, 3×3×3 k-mesh, further k-points of its own for the field's response, spin-polarised): 5.2 min on 16 vCPUs (Intel Xeon).", "Together these used 13 vCPU-hours."]}}